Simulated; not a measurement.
{"step": "Al(CH3)F2* → AlF2* + CH3*", "face": "Al₃Ta(110)", "about": "Part of a network of reactions for the thermal atomic layer deposition of Al3Ta on itself. The slab was cut from the crystal at rev-vdW-DF2's lattice (a = 3.846, c = 8.550 Å), and is 8.1 Å thick, with its lowest 57% of atoms held and Al outermost. In rev-vdW-DF2 it had the lowest surface energy of 23 endings of 9 low-index faces that aren't polar, each in its smallest cell, at chemical potentials midway between those of the film's equilibria with its two neighbouring solids. In rev-vdW-DF2's tests of this slab with Cl, CO and an adatom, a finer k-mesh than the energies' moved an energy of adsorption by up to 0.01 eV (0.7%), a wider cell (where the site was the same) by 0.01 eV (0.6%), and more held layers by 0.04 eV (2.3%), where the percentages are of those energies' mean size.", "method": "Plane-wave PAW DFT in our DFT code. rev-vdW-DF2 made the structures and vibrations, from starts that learned potentials proposed, and r²SCAN+rVV10, optB88-vdW and RPBE are single points on those structures. optB88-vdW is close kin to rev-vdW-DF2, so their agreement shows little, and RPBE has no dispersion, so it binds large fragments too weakly. A star marks what is adsorbed. Each fragment is alone in its cell on a clean face, where a film that grows is crowded and rough. Energies are electronic, with no zero-point energy unless they say so. The slab is Al66Ta18, with its lowest 48 atoms held, in a cell of 1.40 nm² by 25 Å, with a dipole correction. Its k-mesh is 2×2 shifted for structures and 3×3 for energies, which are extrapolated from a Gaussian smearing of 0.2 eV. Each energy had a search for lower electronic states. rev-vdW-DF2's also tested for a magnet, and the other methods have spin only where it found one. Wavenumbers are with the slab held still, so by the reduced mass the stretch of a bond to one of its atoms is too low, by up to about half where that atom is much the lighter. Reactants and products are each at their lowest found, and apart, from runs that aren't among those timed here. Free molecules and solids were relaxed in rev-vdW-DF2 too, in cells and meshes of their own, and each method has one cutoff for them and the slab. Atoms count as bonded within 1.22 times the sum of their covalent radii plus 0.1 Å, and hollows of different stacking aren't told apart.", "search": "The learned potential PET-MAD began 18 scans and 40 guesses with the bonds half made, and refined the lowest, which it also tried at 24 other places. Another learned potential climbed from 32 copies of the lowest tops. DFT tried 3 of the lowest paths, and a lower one may exist. Moves between sites and conformers are taken to be faster than the step. One calculator jumped between all these structures, which is the likely cause of any warning on its trajectory's energy.", "known_errors": ["Against 15 barriers of small molecules on Ru, Rh, Ir and NiAl, derived from measurements (three are those of functionals that match molecular beams, one of them RPBE), the mean absolute error was 0.41 eV (46% of the mean size) in rev-vdW-DF2, 0.50 (55%) in r²SCAN+rVV10, 0.35 (39%) in optB88-vdW and 0.16 (18%) in RPBE. On average rev-vdW-DF2 put the 7 from the gas 0.56 eV (77%) too low, the 5 splittings on the surface 0.29 eV (31%) too low and the 3 recombinations 0.28 eV (22%) too high. In rev-vdW-DF2, 29 differences between them of over 0.2 eV (0.87 on average) were 58% off, and 86% had the right sign. So rev-vdW-DF2 missed our pass mark (0.2 eV and 25%, with differences under 50% off and 85% right in sign). RPBE met it. Trends between faces are barely tested. No measured case had a halogen, a precursor or a large ligand, or was on Mo or a silicide.", "In all 26 whole reactions that were checked against tabulated enthalpies (of metal halides, carbonyls and RuO₄), all four methods put the way from the gaseous precursor to the film too far uphill, by a mean 1.6 to 1.9 eV a molecule (47% to 57% of the mean size). Their spread doesn't show this error, and how it's shared among the steps is unknown.", "A random 162 steps were searched again on PET-MAD alone, about three times as hard and from another seed. In rev-vdW-DF2 its top was over 0.1 eV lower (about 14% of a typical barrier) in 24, and that much higher in 11. Only 10 of the lower ones were converged saddles that lead to the products, and those were at most 0.5 eV lower.", "As a test of the program alone, VASP made r²SCAN+rVV10 single points on the same structures for 1099 steps of smaller fragments without spin. Its barriers differed from our DFT code's by a mean 0.004 eV (0.6% of their mean size), and by at most 0.03."], "outcome": "The top is a saddle that was converged on DFT's forces, with a negative curvature along its mode. DFT relaxations from its two sides gave the structures before and after it. Those could stop at 0.05 eV/Å, so either may be a shelf and no true minimum.", "top_above_the_reactants_eV": {"rev-vdW-DF2": 0.94, "r²SCAN+rVV10": 1.04, "optB88-vdW": 0.97, "RPBE": 0.97, "range": "0.10 eV, 10% of their mean size (0.10 eV without RPBE)"}, "top_above_the_free_molecule_eV": {"rev-vdW-DF2": -1.14, "r²SCAN+rVV10": -1.33, "optB88-vdW": -1.13, "RPBE": -0.45, "range": "0.88 eV, 87% of their mean size (0.20 eV without RPBE)", "signs": "agree"}, "reaction_energy_eV": {"rev-vdW-DF2": 0.86, "r²SCAN+rVV10": 1.0, "optB88-vdW": 0.87, "RPBE": 0.75, "range": "0.25 eV, 29% of their mean size (0.14 eV without RPBE)", "signs": "agree"}, "rates": {"about": "By transition-state theory, at kT/h over the highest in free energy of the top and the two sides, with no tunnelling, diffusion or count of equivalent paths. Where two fragments meet, a constant is per site, and is to be multiplied by both coverages. The adsorbate's atoms vibrate harmonically on a rigid slab, with imaginary modes and those under 50 cm⁻¹ raised to that, which understates the entropy of what is loosely bound.", "°C": [200, 300, 400], "forward": {"rev-vdW-DF2_zero_point_change_to_the_top_eV": -0.02, "rev-vdW-DF2_prefactor_over_the_top_at_300_°C_per_s": "2.5e+12", "log10_rate_constant_per_s": {"rev-vdW-DF2": [2.5, 4.3, 5.5], "r²SCAN+rVV10": [1.4, 3.4, 4.7], "optB88-vdW": [2.2, 4.0, 5.3], "RPBE": [2.2, 4.0, 5.3], "range": [1.1, 0.9, 0.8], "range_without_RPBE": [1.1, 0.9, 0.8]}}, "backward": {"rev-vdW-DF2_zero_point_change_to_the_top_eV": 0.0, "rev-vdW-DF2_prefactor_over_the_top_at_300_°C_per_s": "4.2e+11", "log10_rate_constant_per_s": {"rev-vdW-DF2": [10.8, 10.9, 11.0], "r²SCAN+rVV10": [11.2, 11.2, 11.3], "optB88-vdW": [10.6, 10.8, 10.9], "RPBE": [9.3, 9.7, 10.0], "range": [1.9, 1.5, 1.3], "range_without_RPBE": [0.6, 0.4, 0.4]}}, "from_the_gas": {"about": "Of an ideal gas that is trapped at every collision, and then either leaves or takes this step, on 15 sites a nm².", "collisions_per_site_and_s_at_10_Pa": [9000.0, 8200.0, 7600.0], "log10_chance_per_collision": {"rev-vdW-DF2": [0.0, 0.0, 0.0], "r²SCAN+rVV10": [0.0, 0.0, 0.0], "optB88-vdW": [0.0, 0.0, 0.0], "RPBE": [-0.7, -1.4, -1.8], "range": [0.7, 1.4, 1.8], "range_without_RPBE": [0.0, 0.0, 0.0]}}}, "in_rev-vdW-DF2": {"apart": {"Al(CH3)F2*": "Al to 4 Al and 1 Ta; F to 1 Al (×2)", "AlF2*": "Al to 4 Al and 1 Ta; F to 1 Al", "CH3*": "C to 1 Al"}, "along_the_path": {"before": {"eV_against_the_top_on_the_structures_mesh": -0.45, "parting_Al1–C2_Å": 2.17, "bonded": "Al to 2 Al and 1 Ta; C to 1 Al; F to 1 Al"}, "top": {"eV_against_the_top_on_the_structures_mesh": 0.0, "parting_Al1–C2_Å": 3.13, "bonded": "Al to 3 Al and 1 Ta; C to 1 Al; F to 1 Al (×2)"}, "after": {"eV_against_the_top_on_the_structures_mesh": -0.12, "parting_Al1–C2_Å": 3.4, "bonded": "Al to 3 Al and 1 Ta; C to 1 Al; F to 1 Al"}}, "at_the_top": {"bonds_to_the_slab_Å": {"Al1–Ta(s)": [2.58], "Al1–Al(s)": [2.69, 2.7, 3.11], "C2–Al(s)": [2.03], "F6–Al(s)": [2.33], "F7–Al(s)": [2.06]}, "own_bonds_Å": {"C2–H3": 1.11, "C2–H4": 1.1, "C2–H5": 1.1, "Al1–F6": 1.73, "Al1–F7": 1.78}, "bader_charge_e": -1.2, "bader_charges_e": {"Al1": 1.41, "C2": -0.68, "H3": -0.05, "H4": 0.01, "H5": -0.01, "F6": -0.92, "F7": -0.96}, "work_function_eV": {"clean": 4.01, "with_it": 4.17}, "d_band_centre_of_the_bonded_atoms_when_clean_eV": 0.47, "largest_move_of_a_slab_atom_Å": 0.29, "wavenumbers_cm-1": "54i 76 103 105 128 156 177 210 222 289 445 569 596 621 675 1170 1377 1399 2876 2956 2998", "structure_Å": "Al1 0.00 0.00 1.29; C2 -2.02 -2.16 2.31; H3 -1.99 -1.15 2.77; H4 -1.20 -2.74 2.75; H5 -2.97 -2.62 2.64; F6 0.83 -1.27 2.12; F7 0.61 1.52 1.99; Ta(s) -0.57 0.00 -1.23; Al(s) 0.85 -2.21 -0.01; Al(s) 0.84 2.26 0.08; Al(s) -1.99 -2.18 0.28"}}, "notes": ["No barrier was sought between the gas and its adsorbed state."], "run_times": ["a search for a fragment's poses with the learned potential PET-MAD (91 atoms): 352 s on 16 vCPUs (AMD EPYC).", "a search for a step's saddles with the learned potential PET-MAD (91 atoms): 1,066 s on 16 vCPUs (AMD EPYC).", "rev-vdW-DF2 search for a saddle and its ends in our DFT code, with the learned potential PET-MAD choosing the steps, 2 runs (91 atoms): 463 to 1,568 s each on 16 vCPUs (AMD EPYC, Intel Xeon).", "rev-vdW-DF2 relaxation of a slab in our DFT code (84 atoms): 35 s on 16 vCPUs (AMD EPYC).", "rev-vdW-DF2 single point on a slab in our DFT code, with a search for lower electronic states, 3 runs (84 to 91 atoms): 18 to 376 s each on 16 vCPUs (AMD EPYC).", "r²SCAN+rVV10 single point on a slab in our DFT code, with a search for lower electronic states, 2 runs (84 to 91 atoms): 126 to 224 s each on 16 vCPUs (AMD EPYC, Intel Xeon).", "optB88-vdW single point on a slab in our DFT code, with a search for lower electronic states, 2 runs (84 to 91 atoms): 29 to 80 s each on 16 vCPUs (AMD EPYC, Intel Xeon).", "RPBE single point on a slab in our DFT code, with a search for lower electronic states, 2 runs (84 to 91 atoms): 28 to 75 s each on 16 vCPUs (AMD EPYC, Intel Xeon).", "searches for saddles and their ends with a learned potential, and not DFT (91 atoms): 39 s on one shared H100.", "rev-vdW-DF2 force constants of an adsorbate by finite differences in our DFT code, 2 runs (91 atoms): 266 to 672 s each on 16 vCPUs (AMD EPYC)."]}